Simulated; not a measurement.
{"film": "amorphous In–Ga–Zn oxide (In:Ga:Zn = 1:4:1)", "defect": "an oxygen vacancy", "series": "Oxygen vacancies in amorphous In–Ga–Zn oxide (In:Ga:Zn = 1:4:1), from site to site", "method": "Plane-wave PAW DFT in our DFT code, at the one k-point (¼, ¼, ¼) and at the film's own fixed lattice. r²SCAN found the structures, with the middle of a smooth cutoff at 330 eV in the searches and then at 540 eV. HSE06, DD-PBE0 and HISS are single points at those structures, at 510 eV. DD-PBE0 has 1/ε∞ = 0.294 of exact exchange, by the film's calculated ε∞, and HISS is a double range-separated hybrid. An even number of electrons was relaxed without spin, and then tested for a lower magnetic state in r²SCAN, but in the hybrids only at saddles with a narrow gap. \"HSE06, relaxed\" is no single point, but has each structure converged again in HSE06. At each charge DFT relaxed starting structures about the site, and for a full shell that stayed there a learned potential proposed more. The lowest form at the site was taken, which needn't be the lowest in the cell. Where hops were searched, it then settled, step by step, into any lower minimum that it reaches with its electrons kept, either over less than 0.2 eV or, if that minimum is no hop away, by a way no higher than its lowest hop. Values are for the settled form unless they say otherwise. A vacancy lies at that O site of the perfect film which is left over when all O are matched to those by the least movement, so it can move while trapped electrons stay on some of the same metals. An ionised one often settles at another site, and its main level then includes that move. Annealing, which wasn't done, would let an ionised one find lower sites and the glass close up further about it, and so raise its levels. A formation energy has the Fermi level at the conduction edge, counts O from ½O₂ and H from ½H₂ at rest, and has Kumagai and Oba's correction for a charge's images. A level (q/q′) is the Fermi level at which those charges tie. Levels are counted from the same method's conduction edge in the perfect cell, with its atoms at rest, so a negative one is in the gap and a positive one in the band. That edge is at Γ, from a 2×2×2 mesh. Electrons that spread over more than a quarter of the atoms are the band's, and give no value. Atoms' shares and charges, lengths and harmonic wavenumbers are r²SCAN's. A free energy adds the ideal gas and three modes for each atom that comes or goes, and no other change in the film's vibrations or edges. To see whether the glass itself had relaxed, each full shell's form was undone, with any missing O put back in the best of up to 25 holes. A form one hop away wasn't, and may include such a gain. It's the end of one of the lowest few hops, and others may end lower. In, Ga and Zn count as bonded to O within 2.65, 2.35 and 2.5 Å, and to H within 2.45, 2.2 and 2.25. A bond to O is broken or made if it passes that by 0.15 Å on both sides. Coordinates are in Å from the O, the vacant site, the H or the middle of two H.", "film's_making": "The film is modelled by 8 cubic, periodic and stoichiometric cells of 174 atoms, with no surface and no hydrogen of their own. A learned potential cooled each from a melt, at 10 K/ps from 1,900 to 700 K, at no pressure. r²SCAN relaxed the cells to zero pressure, though a cube keeps a shear stress of about 1 GPa, and aged them: it put a vacancy (neutral, and +2) or a proton at each O, or a hydride beside each metal atom, relaxed, undid that and relaxed again, and kept any form that was over 0.04 eV lower with no O–O or metal–metal bond. A wider search can still find lower ones. A sputtered or ALD film isn't made so, and its structure may differ.", "known_errors": "At 34 sites r²SCAN's search was repeated with twice the effort and another seed. Of their 60 forms, 49 kept their energy within 0.05 eV. Seven came out lower, by up to 0.4 eV (about 30% of r²SCAN's gap), and four higher, by up to 0.75. Forms in five compositions were relaxed again in cells eight times as large, in r²SCAN at the lower cutoff and with no new search. Some bare vacancies then gave their electrons to the band, and fell by 0.4 to 1.5 eV (30% of r²SCAN's gap or more), so the small cell can hold forms that a film wouldn't. They were all three neutral ones whose filled level lay within 0.3 eV of the conduction edge, three of 13 from there to 0.7, and seven of nine at +1 within 0.6, but none of 13 deeper forms. With electrons kept at the defect, 39 levels moved by 0.05 eV (root mean square; 4% of that gap), and 81 formation energies by 0.06, but 20 others, in which more than five atoms move over 0.5 Å, by 0.18 (15%). At the same structures, 16 r²SCAN levels differed in VASP by 0.04 eV, and 40 formation energies by 0.07 (root mean squares; 3 and 5% of the gap). From each method's conduction edge, 29 levels lay on average 0.57 eV higher in r²SCAN than in the RPA with G₀W₀'s edge, and 0.40 higher in HSE06 (19 and 14% of G₀W₀'s gap). DD-PBE0's and HISS's differed from the RPA's by 2 and 5% of it (root mean squares), though their gaps are 17% wider. Where the ionised vacancy barely stays at its site, how far it settles depends on the search. ", "lab_check": "We found no measured thermodynamic level or formation energy of this defect in an amorphous film, so those and their trends with composition are unchecked. In crystalline ZnO, each method makes the vacancy deep, with no stable +1 charge, as is observed. Its filled level's depth there was 32% (1.0 eV) less than its absorption peak's energy in HSE06, which misses our bar of 0.8 eV, and 9 to 11% less in DD-PBE0 and HISS. With no bar set, 53 neutral vacancies' filled levels in amorphous InGaZnO₄ were compared with the mean optical depths of states in two sorts of transistor, which were put down to vacancies only by comparison with DFT. On average HSE06's were 17 and 31% too shallow, DD-PBE0's 36 and 13% too deep, and HISS's within 15%. HSE06's gap of amorphous InGaZnO₄ is 21% under measured ones, and DD-PBE0's and HISS's are 8 to 9% over.", "cell": {"atoms": "In12 Ga48 Zn12 O102", "side_Å": 12.86, "film's_density_g/cm³": 5.53}, "site": "cell 5, site 144 (GaZn2), an O that was chosen at random, apart from its cell's others", "that_O_in_the_perfect_film": {"its_metals_(and_how_many_O_each_has)": "Ga at 1.81 Å (4 O), Zn at 1.89 Å (4 O), Zn at 1.98 Å (5 O)", "Bader_charge_e": -1.3, "electron's_potential_energy_over_the_mean_at_O_eV": 0.49, "atoms_within_3.5_Å_xyz": "O 0.00 0.00 0.00; Ga 0.72 1.18 1.17; Zn 0.65 -1.59 -0.79; Zn -1.81 -0.78 0.14; O -1.42 -1.99 -1.52; O -2.45 0.51 -1.55; O 1.65 -2.46 0.55; O 2.41 0.72 1.69; O 1.06 2.89 0.40; O -0.38 1.81 2.50; O -2.82 0.26 1.37; O 0.51 -0.93 3.01; Ga -1.63 -0.58 -2.72; O 0.03 0.05 -3.34; O -1.75 -2.56 1.46; O -1.87 2.91 0.28"}, "cell's_gap_eV": {"r²SCAN": 1.69, "HSE06": 2.87, "DD-PBE0": 4.02, "HISS": 3.81, "HSE06, relaxed": 2.9}, "calculated_static_permittivity_in_the_correction": 11.9, "charges": [{"charge": "+2", "starting_structures": "29, of which 13 went to another place or bonding", "has_settled_at_another_O_site": {"its_metals_(and_how_many_O_each_has)": "Ga at 1.82 Å (4 O), Zn at 2.00 Å (4 O), In at 2.18 Å (6 O)", "Bader_charge_e": -1.31, "electron's_potential_energy_over_the_mean_at_O_eV": 0.75}, "from_the_chosen_site_Å": 3.19, "film's_change": {"furthest_move": "O by 3.02 Å", "move_over_0.5_Å": "1 O, 1 Ga and 1 Zn", "bonds_broken": "1 In–O, 1 Ga–O and 1 Zn–O", "bonds_made": "1 Ga–O and 2 Zn–O"}, "atoms_within_3.5_Å_xyz": "Ga -2.02 -1.27 0.17; Zn 0.04 0.98 2.36; In 2.36 -0.45 -1.00; O 1.84 1.56 -1.13; O 1.35 -0.34 2.30; O -0.90 -2.20 1.26; O -2.53 0.30 0.88; O -0.82 2.61 -0.42; Ga 0.25 2.13 -1.85; O 1.79 -2.23 0.14; Ga 0.96 -2.05 1.84; O -0.48 0.84 -2.86; O 1.29 -1.48 -2.48; Ga -2.51 2.03 -0.03; O -2.40 -1.74 -1.50; O 0.78 2.63 1.93", "formation_energy_eV": {"r²SCAN": 4.17, "HSE06": 4.37, "DD-PBE0": 5.36, "HISS": 5.36, "HSE06, relaxed": 4.41}, "of_which_the_images'_correction_in_r²SCAN_eV": 0.51, "a_lower_form_one_hop_away": {"hop": "the vacancy moves", "barrier_in_r²SCAN_eV": 0.34, "formation_energy_eV": {"r²SCAN": 3.73, "HSE06": 3.91, "DD-PBE0": 4.88, "HISS": 4.82, "HSE06, relaxed": 3.96}}, "formation_energy_at_the_chosen_site,_before_it_settles_eV": {"r²SCAN": 4.67, "HSE06": 4.96, "DD-PBE0": 5.99, "HISS": 6.15, "HSE06, relaxed": 5.0}}, {"charge": "+1", "starting_structures": "3, of which 1 gave electrons to the conduction band", "trapped_electrons": {"of_the_highest_filled_level": "Ga with 3 O has 32% (and gains 0.50 e), Zn with 3 O has 12% (and gains 0.15 e), Zn with 4 O has 5% (and gains 0.07 e)", "closest_of_those_metals": "Zn–Zn at 2.78 Å, against 2.75 in the perfect film"}, "film's_change": {"furthest_move": "Zn by 0.36 Å"}, "trapped_electrons'_Kohn–Sham_level_eV": {"r²SCAN": -1.09, "HSE06": -1.68, "DD-PBE0": -2.69, "HISS": -2.26, "HSE06, relaxed": -1.69}, "formation_energy_eV": {"r²SCAN": 4.86, "HSE06": 5.01, "DD-PBE0": 5.57, "HISS": 5.81, "HSE06, relaxed": 5.03}, "of_which_the_images'_correction_in_r²SCAN_eV": 0.15}, {"charge": "0", "starting_structures": "31, of which 2 trapped their charge elsewhere in the film", "trapped_electrons": {"of_the_highest_filled_level": "Zn with 3 O has 19% (and gains 0.63 e), Ga with 3 O has 16% (and gains 0.57 e), Zn with 3 O has 7% (and gains 0.13 e)", "closest_of_those_metals": "Zn–Ga at 2.40 Å, against 3.36 in the perfect film"}, "film's_change": {"furthest_move": "Zn by 1.24 Å", "move_over_0.5_Å": "2 Zn", "bonds_broken": "3 Zn–O", "bonds_made": "2 Zn–O"}, "atoms_within_3.5_Å_xyz": "Zn -1.40 0.40 0.15; Ga 0.66 1.08 1.19; Zn -0.20 -1.91 0.02; O 1.60 -2.33 0.45; O -2.33 0.64 -1.56; O -1.43 -2.06 -1.51; O 2.37 0.70 1.69; O 1.05 2.81 0.40; O -2.76 0.24 1.45; O -0.40 1.83 2.55; Ga -1.61 -0.64 -2.65; O 0.49 -0.91 3.01; O 0.01 0.05 -3.29; O -1.42 -2.73 1.47; O -1.88 2.84 0.19", "trapped_electrons'_Kohn–Sham_level_eV": {"r²SCAN": -1.5, "HSE06": -2.25, "DD-PBE0": -3.27, "HISS": -2.88, "HSE06, relaxed": -2.24}, "formation_energy_eV": {"r²SCAN": 3.69, "HSE06": 3.6, "DD-PBE0": 3.69, "HISS": 4.04, "HSE06, relaxed": 3.59}, "a_lower_form_one_hop_away": {"hop": "the vacancy moves", "barrier_in_r²SCAN_eV": 1.83, "formation_energy_eV": {"r²SCAN": 3.26, "HSE06": 3.1, "DD-PBE0": 3.19, "HISS": 3.61, "HSE06, relaxed": 3.1}}}], "level_(+2/0)_from_the_conduction_edge_eV": {"r²SCAN": -0.24, "HSE06": -0.39, "DD-PBE0": -0.84, "HISS": -0.66, "HSE06, relaxed": -0.41}, "that_level_with_the_lower_forms_one_hop_away_eV": {"r²SCAN": -0.24, "HSE06": -0.4, "DD-PBE0": -0.84, "HISS": -0.61, "HSE06, relaxed": -0.43}, "stable_charge_at_the_conduction_edge,_before_any_hop": {"r²SCAN": "0", "HSE06": "0", "DD-PBE0": "0", "HISS": "0", "HSE06, relaxed": "0"}, "those_methods_agree_on_it": true, "levels_with_every_charge_at_the_chosen_site_eV": {"(+2/0)": {"r²SCAN": -0.49, "HSE06": -0.68, "DD-PBE0": -1.15, "HISS": -1.06, "HSE06, relaxed": -0.7}, "(+2/+1)": {"r²SCAN": 0.2, "HSE06": 0.05, "DD-PBE0": -0.41, "HISS": -0.34, "HSE06, relaxed": 0.03}, "(+1/0)": {"r²SCAN": -1.17, "HSE06": -1.41, "DD-PBE0": -1.88, "HISS": -1.77, "HSE06, relaxed": -1.44}}, "correlation_energy_U_there,_the_second_electron's_level_less_the_first's_eV": {"r²SCAN": -1.37, "HSE06": -1.46, "DD-PBE0": -1.47, "HISS": -1.43, "HSE06, relaxed": -1.47}, "notes": ["At charge 0, the film doesn't go back once the defect is undone, but in r²SCAN stays 0.14 eV over where it began."], "note_on_the_runs": "A run of rough relaxations has up to four, with the time of all and the steps of the longest.", "run_times": ["rough r²SCAN relaxations of a search, in our DFT code, 42 runs (173 to 174 atoms): 69 to 3,301 s each on 4 vCPUs (AMD EPYC, Intel Xeon).", "relaxations with a learned potential, and not DFT, 2 runs (173 atoms): 4 to 7 s each on one shared H100.", "r²SCAN relaxation and single point, in our DFT code, 6 runs (173 to 174 atoms): 158 to 435 s each on 8 vCPUs (AMD EPYC, Intel Xeon).", "single points in HSE06, DD-PBE0, HISS, with the search for lower states, in our DFT code (173 atoms): 983 s on 16 vCPUs (AMD EPYC).", "HSE06 relaxation and single point, in our DFT code, 5 runs (173 to 174 atoms): 23 to 44 s each on one H100.", "single points in HSE06, DD-PBE0, HISS, with the search for lower states, in our DFT code, 4 runs (173 to 174 atoms): 41 to 76 s each on one H100.", "the molecule O₂ in each method, in our DFT code (2 atoms): 68 s on one H200.", "r²SCAN force constants by finite differences, in our DFT code (174 atoms): 295 s on 8 vCPUs (AMD EPYC).", "single points in r²SCAN, HSE06, DD-PBE0, HISS, with the search for lower states, in our DFT code (174 atoms): 129 s on one H100.", "single points in HSE06, with the search for lower states, in our DFT code (174 atoms): 39 s on one H100."]}